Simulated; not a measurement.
{"molecule": "NbBr4", "what": "The cross section and rate for the ionisation of niobium tetrabromide by electrons, with its polarisability, in the gas", "formula": "Br4Nb", "about": "Each species is calculated as one molecule in vacuum, in its lowest form found. Molecules are chosen to fill series, and some have never been made.", "series": ["The ions of MBr4, in the gas", "The ions of NbX4, in the gas", "The ions of NbBrₙ, in the gas"], "method": {"structure": "The lowest form found of the neutral, a doublet, from starts that the learned potential OrbMol-v2 proposed. It was relaxed in ωB97X-D3(BJ), in PySCF.", "cross_section": "The binary-encounter-Bethe (BEB) model of Kim and Rudd (Phys. Rev. A 50, 3954), a formula with no fitted constant, on the binding and kinetic energies of Hartree–Fock orbitals from PySCF 2.15.1. Those are in def2-TZVP. The level with the largest share (84%) of the orbital that ωB97X-D3(BJ)'s ion lacks is moved to ωB97M-V's vertical ionisation energy, as is any that lies above that, and the others keep Hartree–Fock's energies, which are often too deep. The rates depend strongly on those levels, so they're rougher than the peak. It's the total over all the ions that a collision gives, but leaves out excitation followed by autoionisation. Orbitals of like energies are listed together. Atoms beyond Ne have that basis uncontracted, and SBKJC core potentials, after Huo and Kim (Chem. Phys. Lett. 319, 576). Ionisation from those cores is left out.", "on_G₀W₀'s_levels": "The same sum, on ωB97X-D3(BJ)'s orbitals in that basis, with their binding energies from PySCF's G₀W₀ (density-fitted, by analytic continuation), and with no level moved. Each estimates a band of the photoelectron spectrum, without spin–orbit coupling, though beyond about 20 eV a real band often breaks up into satellites. Levels that DFT puts deeper than 40 eV only keep DFT's energies, and are marked so. A level's make-up is Löwdin's, in the free atoms' orbitals. Each spin has levels of its own, which only roughly stand for the ion's multiplets.", "dipole_and_polarisability": "ωB97M-V without its VV10 term, in PySCF, with all electrons in x2c-TZVPPall and diffuse functions. The polarisability is the electronic part alone, from the dipole in small static fields."}, "checks_against_measurements": ["On 1 measured peak cross section of a transition metal's compound, BEB on Hartree–Fock's levels is off by 0.30 Å² (2.0%), but that is too few to judge. BEB on G₀W₀'s levels is off by 9.7%.", "The rates, and the cross sections away from the peak, aren't checked.", "On 23 measured first photoelectron bands of transition metals' compounds (mostly closed shells), G₀W₀ is off by a mean of 0.25 eV (2.6%) and at most 0.7 eV, which passes the limit of 5% that was set beforehand. Their deeper levels aren't checked.", "On 16 measured polarisabilities (of hydrides, halides, three metallocenes and OsO4), ωB97M-V is off by a mean of 0.31 Å³ (3.6%), which passes the limit of 6% that was set beforehand, as do its trends. It had no case like this one, so this counts as unchecked."], "doubts": ["Some of these results are doubtful; see the notes after them."], "vertical_ionisation_energy_eV": {"ωB97M-V": 7.86, "PBE0-D3(BJ)": 7.62, "r²SCAN-D4": 7.37, "B2GP-PLYP-D3(BJ)": 7.31, "CCSD(T)": 7.51}, "Hartree–Fock_orbitals_[binding_eV,kinetic_eV,electrons]": [[10.0, 37.2, 1, "moved to the ionisation energy"], [11.5, 18.8, 4], [11.7, 18.7, 2], [12.6, 17.2, 6], [12.7, 17.5, 1], [13.3, 17.9, 2], [13.6, 23.6, 4], [13.9, 24.2, 2], [14.1, 19.0, 2], [14.9, 31.8, 1], [28.4, 14.6, 7], [28.7, 13.3, 1], [47.6, 45.7, 1], [48.8, 45.5, 2], [50.2, 45.4, 3], [78.8, 31.1, 2]], "BEB_cross_section_Å²": {"8 eV": 0.0138, "10 eV": 0.231, "12 eV": 0.571, "15 eV": 3.23, "20 eV": 8.37, "30 eV": 14.3, "50 eV": 18.4, "70 eV": 18.8, "100 eV": 17.8, "200 eV": 13.5, "500 eV": 7.69, "1000 eV": 4.6}, "its_peak": {"eV": 65, "Å²": 18.9}, "BEB_rate_coefficient_for_Maxwellian_electrons_m³_per_s": {"kT = 2 eV": {"value": 5.4e-16, "with_the_methods'_highest_and_lowest_ionisation_energies": [5.4e-16, 6.5e-16]}, "kT = 3 eV": {"value": 4.4e-15, "with_the_methods'_highest_and_lowest_ionisation_energies": [4.4e-15, 4.8e-15]}, "kT = 5 eV": {"value": 2.9e-14, "with_the_methods'_highest_and_lowest_ionisation_energies": [2.9e-14, 3e-14]}, "kT = 10 eV": {"value": 1.4e-13, "with_the_methods'_highest_and_lowest_ionisation_energies": [1.4e-13, 1.5e-13]}}, "on_G₀W₀'s_levels": {"G₀W₀_levels_[binding_eV,kinetic_eV,electrons,make-up]": [[7.8, 42.3, 1, "52% Nb 4d, 46% Br 4p"], [10.9, 19.0, 6, "100% Br 4p"], [11.7, 17.6, 6, "97% Br 4p"], [11.9, 18.3, 1, "81% Br 4p"], [12.4, 19.0, 2, "74% Br 4p, 26% Nb 4d"], [12.6, 24.2, 6, "71% Br 4p, 25% Nb 4d"], [12.8, 25.3, 1, "68% Br 4p, 28% Nb 4d"], [13.0, 19.8, 2, "82% Br 4p"], [24.2, 14.6, 8, "91% Br 4s"], [42.9, 45.4, 1, "98% Nb 4p", "DFT's"], [44.0, 45.3, 5, "98% Nb 4p", "DFT's"], [69.1, 31.2, 2, "98% Nb 4s", "DFT's"]], "BEB_cross_section_Å²": {"8 eV": 0.0157, "10 eV": 0.217, "12 eV": 0.993, "15 eV": 4.93, "20 eV": 10.6, "30 eV": 17.2, "50 eV": 21.4, "70 eV": 21.6, "100 eV": 20.2, "200 eV": 15.2, "500 eV": 8.55, "1000 eV": 5.09}, "its_peak": {"eV": 62, "Å²": 21.7}, "BEB_rate_coefficient_for_Maxwellian_electrons_m³_per_s": {"kT = 2 eV": 7.7e-16, "kT = 3 eV": 6.1e-15, "kT = 5 eV": 3.7e-14, "kT = 10 eV": 1.8e-13}, "agreement": "Its first level, at 7.83 eV, is 1% below ωB97M-V's vertical ionisation energy without its spin–orbit shift. Its peak is 15% above that on Hartree–Fock's levels, and its rate at kT = 3 eV is 38% above theirs."}, "in_ωB97M-V": {"dipole_moment_D": 0.0, "mean_polarisability_Å³": 19.8}, "atoms_in_ωB97X-D3(BJ)_Å": "Nb 0.000 0.000 0.000; Br -0.082 1.901 -1.464; Br -1.245 0.229 2.039; Br 2.301 -0.289 0.619; Br -0.971 -1.842 -1.194", "notes_on_the_results": {"doubts": ["ωB97M-V is 0.36 eV from CCSD(T) for the vertical ionisation energy, so the main value is unsure."]}, "run_times": ["ωB97X-D3(BJ) relaxations of a neutral species, with its vibrations, and its single points in four functionals and with spin–orbit coupling, and its ions at that structure, its Hartree–Fock orbitals and its dipole in small fields, in PySCF (5 atoms): 1,600 s on 8 vCPUs (AMD EPYC).", "ωB97X-D3(BJ) single points of a neutral and its cation, with the neutral's Hartree–Fock orbitals and G0W0 levels, in PySCF (5 atoms): 469 s on 8 vCPUs (AMD EPYC)."]}